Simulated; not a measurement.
{"formula": "Cs2PtNpO6", "space_group": "I4/mmm", "property": "Bader charges", "method": {"name": "r²SCAN, with Bader's analysis of the density", "program": "our DFT code", "known_error": "In our tests on over 100 crystals, our DFT code's and VASP's mean charges of an element differed by 0.01 e in the median, and by about 0.3 e at most, in perchlorates, where our DFT code's match a calculation with all the electrons."}, "notes": ["Sites are numbered by element in the order of the structure's list, and are given only where an element's atoms differ by 0.05 e or more.", "A range is over the atoms of one site, which the magnetic order or its distortion makes unlike.", "A Bader charge is not an oxidation state: in a salt it's usually smaller, and in an alloy it also counts how the atoms share the space.", "Our own script averages the atoms' charges, and gives any maximum of the density on a bond between two like atoms of a non-metal or metalloid to those atoms.", "The values leave out spin–orbit coupling.", "The remaining notes are on the crystal's structure and ground state.", "A partly filled 5f shell has several states in r²SCAN, and a calculation can end in one that is up to 0.1 eV per atom above the lowest, with another gap and another ranking of the magnetic orders.", "The ground state's moments on neptunium are the spins alone, without the orbital moments that spin–orbit coupling brings. The real moments on neptunium, and their order, may be quite different, or they may vanish.", "r²SCAN puts the filled 5f levels of neptunium too high and the empty ones too low, so the real gap may be much wider than r²SCAN's, as it was by 1.5 to 2 eV in our tests of three dioxides.", "The ground state's two gaps alone don't show whether spin–orbit coupling has inverted the bands.", "The magnetic orders were compared without spin–orbit coupling, which is strong on Pt, and can change which is lowest.", "r²SCAN can choose the wrong magnetic order, or give one to a crystal that really has none."], "caution": "The crystal's structure or ground state is in some doubt; see the notes after the results.", "structure": {"cell": {"a": 5.83, "c": 11.048}, "sites": [["Cs", "4d", 0, 0.5, 0.25], ["Pt", "2a", 0, 0, 0], ["Np", "2b", 0, 0, 0.5], ["O", "4e", 0, 0, 0.3329], ["O", "8h", 0.2323, 0.2323, 0]], "relaxed_in": "r²SCAN", "starting_structure": "a calculated one from the Alexandria database"}, "values": {"mean_charges_e": {"Cs": 0.88, "Pt": 1.4, "Np": 2.8, "O": -1.0}, "charges_of_unlike_sites_e": {"O1": -1.02, "O2": {"from": -1.04, "to": -0.93}}, "mean_basin_volumes_Å3": {"Cs": 32.5, "Pt": 19.7, "Np": 14.4, "O": 14.8}}, "ground_state": {"method": "r²SCAN", "program": "our DFT code", "energy_above_hull_meV_per_atom": 79, "magnetic_order": "antiferromagnetic"}, "notes_on_the_results": {"notes": ["The remaining notes are on the crystal's structure and ground state.", "A distortion to a lower symmetry strains the crystal by up to 1.1% and shifts atoms by up to 0.09 Å, which is averaged out in the structure that is given."]}, "run_times": {"this_property": ["Our DFT code, r²SCAN single point with Bader charges (20 atoms, 128 k-points, spin-polarised): 46 s on 16 vCPUs (Intel Xeon)."]}}